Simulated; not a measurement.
{"formula": "Ca9Sn3N2", "space_group": "P-3m1", "property": "surface energy and work function", "of": {"face": "(0 0 0 1)", "termination": "Sn, with 3 Ca at 0.16 Å beneath it as cut"}, "method": {"name": "r²SCAN on a slab", "program": "dft", "known_error": "In our r²SCAN tests on four faces of Fe and Ni, work functions were 0.25 to 1.0 eV too low, and Fe's mean surface energy matched measurement; other magnets' are untested."}, "notes": ["The slab was started in the crystal's magnetic order, and no other was tried at the face.", "The surface stress is rough: in our test on one face of a metal, it went from 0.8 to 1.9 N/m with the mesh and the thickness.", "The cut breaks 14.3 Ca–Sn (3.49 Å) bonds per nm², for the two new faces together.", "The slab is bare and stoichiometric. A learned potential (PET-OMat) chose its cut and starting positions, from which r²SCAN relaxed it. A reconstruction may have been missed, and no other thickness was tried.", "The values leave out spin–orbit coupling.", "The remaining notes are on the crystal's structure and ground state.", "r²SCAN can give a metal moments that are too large, or that the real one lacks, and can choose the wrong order."], "structure": {"cell": {"a": 6.966, "c": 8.562}, "sites": [["Ca", "3e", 0.5, 0, 0], ["Ca", "6i", 0.1751, 0.8249, 0.3203], ["Sn", "1a", 0, 0, 0], ["Sn", "2d", "1/3", "2/3", 0.661], ["N", "2d", "1/3", "2/3", 0.1667]], "relaxed_in": "r²SCAN", "starting_structure": "a calculated one from the Alexandria database", "slab": {"atoms": 28, "thickness_A": 17.1, "surface_cell": {"a": 6.97, "b": 6.97, "gamma": 120.0}}}, "values": {"surface_energy_J_per_m2": 0.62, "work_function_eV": 3.74, "tensile_surface_stress_averaged_over_directions_N_per_m": 0.4, "outer_atoms_move_out_from_slab_middle_A": {"Sn": -0.05}}, "ground_state": {"method": "r²SCAN", "program": "dft", "energy_above_hull_meV_per_atom": 0, "magnetic_order": "ferromagnetic"}, "run_times": {"this_property": ["The learned potential PET-OMat, first guess at the structure, which DFT may not use (14 atoms): 9 s on 4 vCPUs (Intel Xeon).", "The learned potential PET-OMat, screening and relaxations of candidate slabs, 3 runs (at most 96 atoms): from 48 s (1 face) to 3.0 min (12 faces) on 16 vCPUs, summing to 5.6 min.", "r²SCAN relaxation in a fixed cell, 4 runs (spin-polarised, cell with vacuum): from 48 s (28 atoms, 36 k-points, 4 steps) to 6.2 min (42 atoms, 36 k-points, 5 steps) on 16 vCPUs, summing to 14 min.", "r²SCAN single point, 8 runs (spin-polarised): from 43 s (14 atoms, 8×8×8 k-mesh) to 8.3 min (56 atoms, 32 k-points, cell with vacuum) on 16 vCPUs (Intel Xeon), summing to 33 min.", "Together these used 14 vCPU-hours.", "These runs were for 4 cuts of its faces together."]}}